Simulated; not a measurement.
{"formula": "CsC2AsH6Se2", "space_group": "C2/c", "property": "relaxed structure and formation energy", "method": {"name": "r²SCAN", "program": "dft", "known_error": "On compounds other than oxides and halides in our tests, it missed measured formation enthalpies by 0.06 eV per atom and volumes by 1.6% on average. Its competing phases and elements may have used any of our builds. Put on one zero, their energies agreed within 0.13 meV per atom in nine of ten, but about one magnetic run in fifty ended in another state."}, "notes": ["The hull is built from a list of measured and predicted phases of these elements, in the same method. Most of those were relaxed by a learned potential and then loosely by DFT, which in a few left the potential's cell as it was.", "The formation energy leaves out zero-point energy, which matters with so much hydrogen.", "An organic compound can lie far above the hull and still keep, since its bonds change only over high barriers.", "A label such as H1 counts that element's sites, in the structure's order.", "Our list of phases has no other structure of this formula, so none was compared.", "The gap in r²SCAN is typically 20 to 30% too narrow, by our tests."], "caution": "Some of these results are doubtful; see the notes after them.", "structure": {"cell": {"a": 9.955, "b": 10.143, "c": 9.826, "beta": 116.33}, "sites": [["Cs", "4e", 0, 0.1084, 0.25], ["C", "8f", 0.1338, 0.4451, 0.9064], ["As", "4e", 0, 0.6729, 0.25], ["H", "8f", 0.0676, 0.4812, 0.4304], ["H", "8f", 0.1996, 0.3876, 1.0081], ["H", "8f", 0.2058, 0.4925, 0.8636], ["Se", "8f", 0.137, 0.2102, 0.6574]], "relaxed_in": "r²SCAN", "before_relaxation": {"source": "a measured one from the Crystallography Open Database", "space_group": "C2/c", "cell": {"a": 9.858, "b": 10.027, "c": 9.787, "beta": 115.92}, "sites": [["Cs", "4e", 0, 0.1114, 0.25], ["C", "8f", 0.136, 0.4413, 0.9076], ["As", "4e", 0, 0.6737, 0.25], ["H", "8f", 0.0795, 0.4957, 0.4356], ["H", "8f", 0.1984, 0.3887, 0.9946], ["H", "8f", 0.1989, 0.4882, 0.8712], ["Se", "8f", 0.1343, 0.2092, 0.6535]]}}, "values": {"formation_energy_eV_per_atom": -0.345, "energy_above_hull_meV_per_atom": 70, "cohesive_energy_eV_per_atom": 3.5, "band_gap_eV": 2.76, "gap_is_direct": true, "least_direct_gap_eV": 2.76, "density_g_per_cm3": 2.96, "volume_Å3_per_atom": 18.52, "magnetic_order": "none", "dimensions_of_bonding": 3, "is_polar": false, "nearest_neighbours_Å": {"C–H": 1.09, "C–As": 1.94, "As–Se": 2.28, "Cs–Se": 3.76}, "neighbours": {"Cs": "6 Se (2 at 3.76, 2 at 3.77 and 2 at 3.79 Å) and 2 C at 4.06 Å [2 more C at 4.57 Å]", "C": "3 H at 1.09 Å, 1 As at 1.94 Å and 1 Cs at 4.06 Å", "As": "2 C at 1.94 Å (104° apart) and 2 Se at 2.28 Å", "H1, H2 and H3": "1 C at 1.09 Å", "Se": "1 As at 2.28 Å and 3 Cs (1 at 3.76, 1 at 3.77 and 1 at 3.79 Å)"}, "shortest_distances_of_other_pairs_Å": {"Cs–As": 4.42}, "lowest_mixture_of_other_formulas": [{"formula": "CH4", "space_group": "I-43m", "share_of_atoms": 0.625, "formation_energy_eV_per_atom": -0.259, "structure_is_from": "the Materials Project"}, {"formula": "CsAsSe2", "space_group": "P2_1/c", "share_of_atoms": 0.333, "formation_energy_eV_per_atom": -0.76, "structure_is_from": "the Materials Project"}, {"formula": "C", "share_of_atoms": 0.042}], "energy_above_that_mixture_meV_per_atom": 70}, "measured": ["Measured at 292 K: a = 9.858 Å, b = 10.027 Å, c = 9.787 Å and β = 115.92° (Acta Crystallographica E, 2005; COD 2207454). The relaxed volume is 2.2% larger. In the measured cell, the relaxed fractional coordinates put every atom but H within 0.05 Å of its measured place, and every H within 0.18 Å. A measured place of H is often rough, above all where it was found with X-rays, which hardly see H and put it too near the atom that it is bonded to.", "Measured: volume 18.13 Å³/atom (292 K, diffraction)."], "notes_on_the_results": {"notes": ["DFT reaches this structure both by itself and after a learned potential has taken the relaxation's first steps. No distortion of lower symmetry was looked for, except any that an order of spins or orbitals brings, so the crystal may be unstable against one.", "In a separate calculation of its elastic constants at 0 K, a strain lowered the structure's energy, so it came out mechanically unstable. These values are for it undistorted.", "The formation energy is relative to bcc Cs, graphite, black As (not its usual form), H₂ molecules and trigonal Se.", "The relaxed crystal is itself among the listed phases, one from the Materials Project, and the Materials Project or the COD lists a sample in its space group.", "No moments survive from a start with parallel spins.", "The band gap is direct, at Γ."]}, "run_times": {"relaxation_and_ground_state": ["The learned potential PET-MAD, first guess at the structure, which DFT may not use (24 atoms): 14 s on 4 vCPUs (Intel Xeon).", "r²SCAN single point, 3 runs (24 atoms): from 25 s (30 k-points, spin-polarised) to 33 s (96 k-points) on 4 vCPUs (Intel Xeon 6975P-C), summing to 90 s.", "r²SCAN relaxation, 2 runs (24 atoms, 8 steps): 20 s (16 k-points) and 57 s (30 k-points) on 4 vCPUs (Intel Xeon).", "r²SCAN single point with band energies (24 atoms, 30 k-points, bands at 44 k-points): 43 s on 4 vCPUs (Intel Xeon Platinum 8488C).", "r²SCAN single point with band energies (24 atoms, 30 k-points, bands at 5 k-points): 5 s on 16 vCPUs (AMD EPYC).", "Together these used 16 vCPU-minutes."]}}